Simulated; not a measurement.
{"formula": "Tl8SeI3Cl3", "space_group": "R-3m", "property": "Bader charges", "method": {"name": "r²SCAN+rVV10, with Bader's analysis of the density", "program": "our DFT code", "known_error": "In our tests on over 100 crystals, our DFT code's and VASP's mean charges of an element differed by 0.01 e in the median, and by about 0.3 e at most, in perchlorates, where our DFT code's match a calculation with all the electrons."}, "notes": ["Sites are numbered by element in the order of the structure's list, and are given only where an element's atoms differ by 0.05 e or more.", "A Bader charge is not an oxidation state: in a salt it's usually smaller, and in an alloy it also counts how the atoms share the space.", "Our own script averages the atoms' charges, and gives any maximum of the density on a bond between two like atoms of a non-metal or metalloid to those atoms.", "The values leave out spin–orbit coupling.", "The remaining notes are on the crystal's structure and ground state.", "Without spin–orbit coupling, the gap in r²SCAN+rVV10 of a halide of Tl or Pb is typically about 10% too narrow.", "With spin–orbit coupling a gap in r²SCAN+rVV10 is usually too narrow, so it needn't be nearer the real one than the gap without."], "values": {"mean_charges_e": {"Tl": 0.61, "Se": -0.93, "I": -0.59, "Cl": -0.73}, "charges_of_unlike_sites_e": {"Tl1": 0.65, "Tl2": 0.6}, "mean_basin_volumes_Å3": {"Tl": 34.7, "Se": 36.2, "I": 48.9, "Cl": 31.8}}, "structure": {"cell": {"a": 9.13, "c": 23.934}, "sites": [["Tl", "6c", 0, 0, 0.2596], ["Tl", "18h", 0.1632, 0.8368, 0.0716], ["Se", "3a", 0, 0, 0], ["I", "9d", 0.5, 0, 0.5], ["Cl", "9e", 0.5, 0, 0]], "relaxed_in": "r²SCAN+rVV10", "starting_structure": "a calculated one from the Alexandria database"}, "ground_state": {"method": "r²SCAN+rVV10", "program": "our DFT code", "energy_above_hull_meV_per_atom": 69, "magnetic_order": "none"}, "notes_on_the_results": {"notes": ["The basins leave out 3% of the cell, where the density is under 0.001 electrons per bohr³."]}, "run_times": {"this_property": ["Our DFT code, r²SCAN+rVV10 single point with Bader charges (15 atoms, 4×4×4 k-mesh): 57 s on 4 vCPUs (Intel Xeon)."]}}